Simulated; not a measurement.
{"series": "A molecule breaks one of a surface atom's bonds (the proton's relay: none; the surface: β-Si₃N₄(0001) with 6.0 F and 6.0 NH per nm²; the site: 1; the bond: to *NH (a back bond); the atom's end groups: F; the atom's bonds to the solid: 3)", "what_changes": "the etchant", "about": "These values are gathered from the members' own records, and the series may have further members that aren't given here. A pair of members is compared in the methods that have both. The methods disagree on it if two put it in opposite orders, each by more than any stated margin, and it's otherwise too close to tell if one is within that margin. Signs are counted likewise. A percentage is null where the mean size is within the margin. Agreement between methods doesn't show that they're right.", "quantities": [{"quantity": "the barrier from the lowest earlier minimum on the surface to the saddle, in eV", "methods_and_checks": ["Plane-wave PAW DFT on slabs in VASP 6.6.1, with no zero-point terms. A learned potential proposed the structures, r²SCAN+rVV10 converged them, and any other method is a single point on those. Where 17 saddles from the same search were set against experiments, mostly for small molecules on silicon and metals, r²SCAN+rVV10's energy from the gas was off by 0.38 eV on average (70% of their mean size), and too low in 16. Against seven measured activation energies of eliminations from silanes, halodisilanes and germanes in the gas, r²SCAN+rVV10 with zero-point terms was off by 0.18 eV on average (8%), and missed our mark on the changes between like reactions (0.28 eV off, or about 100% of their mean size). On those molecules ωB97M-V (7%) and CCSD(T) (5%) met our marks. The highest step of one atom's removal didn't predict the measured activation energies of eight whole etches of Si and SiO₂, and missed our mark. Three of those, all by halogens or their atoms, had a stage for which no path to a stable product was found, and the other five were off by 0.8 eV on average (about 80%). These checks, and any counts of repeated searches, are from calculations in our DFT code, another code. The quickest 26 of 28 steps that were searched afresh in both codes had the same sort of outcome, though in one a search found only a part of the path. Their r²SCAN+rVV10 barriers and other energies differed by a mean 0.018 eV (under 2%), and by at most 0.05 eV but for two reaction energies (0.13 and 0.28 eV), whose searches probably found different products. The other 2 weren't compared. RPBE has no dispersion term, so can put a state that dispersion binds, as it does a large adsorbed molecule, far too high. The methods' agreement is therefore also counted without it. A value “on a cluster” is a hybrid's on the slab, corrected to the named method on a cluster that is cut from it, and so isn't independent of that hybrid's."], "members": [{"member": "CF₄", "note": "Its own record lists a doubt.", "r²SCAN+rVV10": 4.45, "CCSD(T) on a cluster": 5.17, "HSE06-D3(BJ)": 4.96, "rev-vdW-DF2": 4.21, "RPBE": 4.8, "ωB97M-V on a cluster": 5.01}, {"member": "CHF₃", "note": "Its own record lists a doubt. The bond may stay as a dative one, so this is an addition across it.", "r²SCAN+rVV10": 3.65, "CCSD(T) on a cluster": 4.03, "HSE06-D3(BJ)": 4.01, "rev-vdW-DF2": 3.56, "RPBE": 4.22, "ωB97M-V on a cluster": 4.0}, {"member": "CH₃F", "note": "Its own record lists a doubt. Its path passes a lower adduct in which the bond stays as a dative one (intermediate 2, 0.88 eV below the product in r²SCAN+rVV10), and like steps that are written as additions stop at that adduct. ", "r²SCAN+rVV10": 3.3, "CCSD(T) on a cluster": 3.67, "HSE06-D3(BJ)": 3.63, "rev-vdW-DF2": 3.19, "RPBE": 3.75, "ωB97M-V on a cluster": 3.62}, {"member": "COF₂", "note": "Its own record lists a doubt.", "r²SCAN+rVV10": 2.52, "HSE06-D3(BJ)": 2.81, "rev-vdW-DF2": 2.48, "RPBE": 3.14, "ωB97M-V on a cluster": 2.77}, {"member": "FNO", "note": "Its own record lists a doubt.", "r²SCAN+rVV10": 1.2, "CCSD(T) on a cluster": 1.47, "HSE06-D3(BJ)": 1.39, "rev-vdW-DF2": 1.26, "RPBE": 1.86, "ωB97M-V on a cluster": 1.58}, {"member": "HCl", "note": "Its own record lists a doubt. The bond may stay as a dative one, so this is an addition across it.", "r²SCAN+rVV10": 1.27, "CCSD(T) on a cluster": 1.5, "HSE06-D3(BJ)": 1.33, "rev-vdW-DF2": 1.26, "RPBE": 1.51, "ωB97M-V on a cluster": 1.39}, {"member": "HF", "note": "Its own record lists a doubt. The bond may stay as a dative one, so this is an addition across it.", "r²SCAN+rVV10": 1.25, "HSE06-D3(BJ)": 1.37, "rev-vdW-DF2": 1.2, "RPBE": 1.5}, {"member": "H₂O", "note": "Its own record lists a doubt. The bond may stay as a dative one, so this is an addition across it.", "r²SCAN+rVV10": 1.62, "CCSD(T) on a cluster": 1.83, "HSE06-D3(BJ)": 1.71, "rev-vdW-DF2": 1.57, "RPBE": 1.94, "ωB97M-V on a cluster": 1.77}], "agreement": {"margin": 0.03, "all methods but CCSD(T) on a cluster and RPBE and ωB97M-V on a cluster": {"on_each_member's_sign": {"agree": 8, "disagree": 0}, "on_each_pair's_order": {"agree": 25, "disagree": 3}}, "all methods": {"on_each_member's_sign": {"agree": 8, "disagree": 0}, "on_each_pair's_order": {"agree": 25, "disagree": 3}}, "HSE06-D3(BJ) against r²SCAN+rVV10": {"on_each_member's_sign": {"agree": 8, "disagree": 0}, "on_each_pair's_order": {"agree": 25, "disagree": 1, "too_close_to_tell": 2}, "mean_difference": 0.244, "mean_absolute_difference_as_percent_of_the_mean_size": 10.1, "mean_absolute_difference_in_changes_between_members_as_percent_of_their_mean_size": 12.5}, "rev-vdW-DF2 against r²SCAN+rVV10": {"on_each_member's_sign": {"agree": 8, "disagree": 0}, "on_each_pair's_order": {"agree": 25, "disagree": 1, "too_close_to_tell": 2}, "mean_difference": -0.0663, "mean_absolute_difference_as_percent_of_the_mean_size": 3.4, "mean_absolute_difference_in_changes_between_members_as_percent_of_their_mean_size": 6.6}, "RPBE against r²SCAN+rVV10": {"on_each_member's_sign": {"agree": 8, "disagree": 0}, "on_each_pair's_order": {"agree": 25, "disagree": 2, "too_close_to_tell": 1}, "mean_difference": 0.432, "mean_absolute_difference_as_percent_of_the_mean_size": 18.0, "mean_absolute_difference_in_changes_between_members_as_percent_of_their_mean_size": 13.5}, "ωB97M-V on a cluster against r²SCAN+rVV10": {"on_each_member's_sign": {"agree": 7, "disagree": 0}, "on_each_pair's_order": {"agree": 20, "disagree": 1}, "mean_difference": 0.304, "mean_absolute_difference_as_percent_of_the_mean_size": 11.8, "mean_absolute_difference_in_changes_between_members_as_percent_of_their_mean_size": 11.6}, "CCSD(T) on a cluster against r²SCAN+rVV10": {"on_each_member's_sign": {"agree": 6, "disagree": 0}, "on_each_pair's_order": {"agree": 14, "disagree": 0, "too_close_to_tell": 1}, "mean_difference": 0.363, "mean_absolute_difference_as_percent_of_the_mean_size": 14.1, "mean_absolute_difference_in_changes_between_members_as_percent_of_their_mean_size": 12.4}}}, {"quantity": "the largest rise on the whole way from the reactants to the products, any desorption included, in eV", "methods_and_checks": ["Plane-wave PAW DFT on slabs in VASP 6.6.1, with no zero-point terms. A learned potential proposed the structures, r²SCAN+rVV10 converged them, and any other method is a single point on those. Where 17 saddles from the same search were set against experiments, mostly for small molecules on silicon and metals, r²SCAN+rVV10's energy from the gas was off by 0.38 eV on average (70% of their mean size), and too low in 16. Against seven measured activation energies of eliminations from silanes, halodisilanes and germanes in the gas, r²SCAN+rVV10 with zero-point terms was off by 0.18 eV on average (8%), and missed our mark on the changes between like reactions (0.28 eV off, or about 100% of their mean size). On those molecules ωB97M-V (7%) and CCSD(T) (5%) met our marks. The highest step of one atom's removal didn't predict the measured activation energies of eight whole etches of Si and SiO₂, and missed our mark. Three of those, all by halogens or their atoms, had a stage for which no path to a stable product was found, and the other five were off by 0.8 eV on average (about 80%). These checks, and any counts of repeated searches, are from calculations in our DFT code, another code. The quickest 26 of 28 steps that were searched afresh in both codes had the same sort of outcome, though in one a search found only a part of the path. Their r²SCAN+rVV10 barriers and other energies differed by a mean 0.018 eV (under 2%), and by at most 0.05 eV but for two reaction energies (0.13 and 0.28 eV), whose searches probably found different products. The other 2 weren't compared. RPBE has no dispersion term, so can put a state that dispersion binds, as it does a large adsorbed molecule, far too high. The methods' agreement is therefore also counted without it. A value “on a cluster” is a hybrid's on the slab, corrected to the named method on a cluster that is cut from it, and so isn't independent of that hybrid's."], "members": [{"member": "CF₄", "note": "Its own record lists a doubt.", "r²SCAN+rVV10": 4.45, "CCSD(T) on a cluster": 5.17, "HSE06-D3(BJ)": 4.96, "rev-vdW-DF2": 4.21, "RPBE": 4.99, "ωB97M-V on a cluster": 5.01}, {"member": "CHF₃", "note": "Its own record lists a doubt. The bond may stay as a dative one, so this is an addition across it.", "r²SCAN+rVV10": 3.65, "CCSD(T) on a cluster": 4.03, "HSE06-D3(BJ)": 4.01, "rev-vdW-DF2": 3.56, "RPBE": 4.47, "ωB97M-V on a cluster": 4.0}, {"member": "CH₃F", "note": "Its own record lists a doubt. Its path passes a lower adduct in which the bond stays as a dative one (intermediate 2, 0.88 eV below the product in r²SCAN+rVV10), and like steps that are written as additions stop at that adduct. ", "r²SCAN+rVV10": 3.3, "CCSD(T) on a cluster": 3.67, "HSE06-D3(BJ)": 3.63, "rev-vdW-DF2": 3.19, "RPBE": 3.83, "ωB97M-V on a cluster": 3.62}, {"member": "COF₂", "note": "Its own record lists a doubt.", "r²SCAN+rVV10": 2.52, "HSE06-D3(BJ)": 2.81, "rev-vdW-DF2": 2.48, "RPBE": 3.29, "ωB97M-V on a cluster": 2.77}, {"member": "FNO", "note": "Its own record lists a doubt.", "r²SCAN+rVV10": 1.2, "CCSD(T) on a cluster": 1.47, "HSE06-D3(BJ)": 1.39, "rev-vdW-DF2": 1.26, "RPBE": 1.94, "ωB97M-V on a cluster": 1.58}, {"member": "HCl", "note": "Its own record lists a doubt. The bond may stay as a dative one, so this is an addition across it.", "r²SCAN+rVV10": 1.27, "CCSD(T) on a cluster": 1.5, "HSE06-D3(BJ)": 1.33, "rev-vdW-DF2": 1.26, "RPBE": 1.58, "ωB97M-V on a cluster": 1.39}, {"member": "HF", "note": "Its own record lists a doubt. The bond may stay as a dative one, so this is an addition across it.", "r²SCAN+rVV10": 1.25, "HSE06-D3(BJ)": 1.37, "rev-vdW-DF2": 1.2, "RPBE": 1.5}, {"member": "H₂O", "note": "Its own record lists a doubt. The bond may stay as a dative one, so this is an addition across it.", "r²SCAN+rVV10": 1.62, "CCSD(T) on a cluster": 1.83, "HSE06-D3(BJ)": 1.71, "rev-vdW-DF2": 1.57, "RPBE": 1.94, "ωB97M-V on a cluster": 1.77}], "agreement": {"margin": 0.03, "all methods but CCSD(T) on a cluster and RPBE and ωB97M-V on a cluster": {"on_each_member's_sign": {"agree": 8, "disagree": 0}, "on_each_pair's_order": {"agree": 25, "disagree": 3}}, "all methods": {"on_each_member's_sign": {"agree": 8, "disagree": 0}, "on_each_pair's_order": {"agree": 24, "disagree": 3, "too_close_to_tell": 1}}, "HSE06-D3(BJ) against r²SCAN+rVV10": {"on_each_member's_sign": {"agree": 8, "disagree": 0}, "on_each_pair's_order": {"agree": 25, "disagree": 1, "too_close_to_tell": 2}, "mean_difference": 0.244, "mean_absolute_difference_as_percent_of_the_mean_size": 10.1, "mean_absolute_difference_in_changes_between_members_as_percent_of_their_mean_size": 12.5}, "rev-vdW-DF2 against r²SCAN+rVV10": {"on_each_member's_sign": {"agree": 8, "disagree": 0}, "on_each_pair's_order": {"agree": 25, "disagree": 1, "too_close_to_tell": 2}, "mean_difference": -0.0663, "mean_absolute_difference_as_percent_of_the_mean_size": 3.4, "mean_absolute_difference_in_changes_between_members_as_percent_of_their_mean_size": 6.6}, "RPBE against r²SCAN+rVV10": {"on_each_member's_sign": {"agree": 8, "disagree": 0}, "on_each_pair's_order": {"agree": 24, "disagree": 2, "too_close_to_tell": 2}, "mean_difference": 0.535, "mean_absolute_difference_as_percent_of_the_mean_size": 22.2, "mean_absolute_difference_in_changes_between_members_as_percent_of_their_mean_size": 18.1}, "ωB97M-V on a cluster against r²SCAN+rVV10": {"on_each_member's_sign": {"agree": 7, "disagree": 0}, "on_each_pair's_order": {"agree": 20, "disagree": 1}, "mean_difference": 0.304, "mean_absolute_difference_as_percent_of_the_mean_size": 11.8, "mean_absolute_difference_in_changes_between_members_as_percent_of_their_mean_size": 11.6}, "CCSD(T) on a cluster against r²SCAN+rVV10": {"on_each_member's_sign": {"agree": 6, "disagree": 0}, "on_each_pair's_order": {"agree": 14, "disagree": 0, "too_close_to_tell": 1}, "mean_difference": 0.363, "mean_absolute_difference_as_percent_of_the_mean_size": 14.1, "mean_absolute_difference_in_changes_between_members_as_percent_of_their_mean_size": 12.4}}}, {"quantity": "the saddle's energy from the gas, in eV", "methods_and_checks": ["Plane-wave PAW DFT on slabs in VASP 6.6.1, with no zero-point terms. A learned potential proposed the structures, r²SCAN+rVV10 converged them, and any other method is a single point on those. Where 17 saddles from the same search were set against experiments, mostly for small molecules on silicon and metals, r²SCAN+rVV10's energy from the gas was off by 0.38 eV on average (70% of their mean size), and too low in 16. Against seven measured activation energies of eliminations from silanes, halodisilanes and germanes in the gas, r²SCAN+rVV10 with zero-point terms was off by 0.18 eV on average (8%), and missed our mark on the changes between like reactions (0.28 eV off, or about 100% of their mean size). On those molecules ωB97M-V (7%) and CCSD(T) (5%) met our marks. The highest step of one atom's removal didn't predict the measured activation energies of eight whole etches of Si and SiO₂, and missed our mark. Three of those, all by halogens or their atoms, had a stage for which no path to a stable product was found, and the other five were off by 0.8 eV on average (about 80%). These checks, and any counts of repeated searches, are from calculations in our DFT code, another code. The quickest 26 of 28 steps that were searched afresh in both codes had the same sort of outcome, though in one a search found only a part of the path. Their r²SCAN+rVV10 barriers and other energies differed by a mean 0.018 eV (under 2%), and by at most 0.05 eV but for two reaction energies (0.13 and 0.28 eV), whose searches probably found different products. The other 2 weren't compared. RPBE has no dispersion term, so can put a state that dispersion binds, as it does a large adsorbed molecule, far too high. The methods' agreement is therefore also counted without it. A value “on a cluster” is a hybrid's on the slab, corrected to the named method on a cluster that is cut from it, and so isn't independent of that hybrid's."], "members": [{"member": "CF₄", "note": "Its own record lists a doubt.", "r²SCAN+rVV10": 4.17, "CCSD(T) on a cluster": 4.99, "HSE06-D3(BJ)": 4.79, "rev-vdW-DF2": 4.01, "RPBE": 4.99, "ωB97M-V on a cluster": 4.83}, {"member": "CHF₃", "note": "Its own record lists a doubt. The bond may stay as a dative one, so this is an addition across it.", "r²SCAN+rVV10": 3.3, "CCSD(T) on a cluster": 3.8, "HSE06-D3(BJ)": 3.79, "rev-vdW-DF2": 3.33, "RPBE": 4.47, "ωB97M-V on a cluster": 3.76}, {"member": "CH₃F", "note": "Its own record lists a doubt. Its path passes a lower adduct in which the bond stays as a dative one (intermediate 2, 0.88 eV below the product in r²SCAN+rVV10), and like steps that are written as additions stop at that adduct. ", "r²SCAN+rVV10": 2.9, "CCSD(T) on a cluster": 3.35, "HSE06-D3(BJ)": 3.31, "rev-vdW-DF2": 2.86, "RPBE": 3.83, "ωB97M-V on a cluster": 3.3}, {"member": "COF₂", "note": "Its own record lists a doubt.", "r²SCAN+rVV10": 2.14, "HSE06-D3(BJ)": 2.51, "rev-vdW-DF2": 2.2, "RPBE": 3.29, "ωB97M-V on a cluster": 2.48}, {"member": "FNO", "note": "Its own record lists a doubt.", "r²SCAN+rVV10": 0.8, "CCSD(T) on a cluster": 1.2, "HSE06-D3(BJ)": 1.13, "rev-vdW-DF2": 0.96, "RPBE": 1.94, "ωB97M-V on a cluster": 1.32}, {"member": "HCl", "note": "Its own record lists a doubt. The bond may stay as a dative one, so this is an addition across it.", "r²SCAN+rVV10": 1.0, "CCSD(T) on a cluster": 1.24, "HSE06-D3(BJ)": 1.05, "rev-vdW-DF2": 1.03, "RPBE": 1.58, "ωB97M-V on a cluster": 1.13}, {"member": "HF", "note": "Its own record lists a doubt. The bond may stay as a dative one, so this is an addition across it.", "r²SCAN+rVV10": 0.85, "CCSD(T) on a cluster": 1.21, "HSE06-D3(BJ)": 1.06, "rev-vdW-DF2": 0.88, "RPBE": 1.48, "ωB97M-V on a cluster": 1.08}, {"member": "H₂O", "note": "Its own record lists a doubt. The bond may stay as a dative one, so this is an addition across it.", "r²SCAN+rVV10": 1.17, "CCSD(T) on a cluster": 1.47, "HSE06-D3(BJ)": 1.32, "rev-vdW-DF2": 1.18, "RPBE": 1.89, "ωB97M-V on a cluster": 1.4}], "agreement": {"margin": 0.03, "all methods but CCSD(T) on a cluster and RPBE and ωB97M-V on a cluster": {"on_each_member's_sign": {"agree": 8, "disagree": 0}, "on_each_pair's_order": {"agree": 25, "disagree": 2, "too_close_to_tell": 1}}, "all methods": {"on_each_member's_sign": {"agree": 8, "disagree": 0}, "on_each_pair's_order": {"agree": 24, "disagree": 3, "too_close_to_tell": 1}}, "HSE06-D3(BJ) against r²SCAN+rVV10": {"on_each_member's_sign": {"agree": 8, "disagree": 0}, "on_each_pair's_order": {"agree": 25, "disagree": 2, "too_close_to_tell": 1}, "mean_difference": 0.329, "mean_absolute_difference_as_percent_of_the_mean_size": 16.1, "mean_absolute_difference_in_changes_between_members_as_percent_of_their_mean_size": 14.9}, "rev-vdW-DF2 against r²SCAN+rVV10": {"on_each_member's_sign": {"agree": 8, "disagree": 0}, "on_each_pair's_order": {"agree": 27, "disagree": 1}, "mean_difference": 0.015, "mean_absolute_difference_as_percent_of_the_mean_size": 3.2, "mean_absolute_difference_in_changes_between_members_as_percent_of_their_mean_size": 6.6}, "RPBE against r²SCAN+rVV10": {"on_each_member's_sign": {"agree": 8, "disagree": 0}, "on_each_pair's_order": {"agree": 25, "disagree": 3}, "mean_difference": 0.893, "mean_absolute_difference_as_percent_of_the_mean_size": 43.7, "mean_absolute_difference_in_changes_between_members_as_percent_of_their_mean_size": 19.1}, "ωB97M-V on a cluster against r²SCAN+rVV10": {"on_each_member's_sign": {"agree": 8, "disagree": 0}, "on_each_pair's_order": {"agree": 26, "disagree": 2}, "mean_difference": 0.371, "mean_absolute_difference_as_percent_of_the_mean_size": 18.2, "mean_absolute_difference_in_changes_between_members_as_percent_of_their_mean_size": 13.9}, "CCSD(T) on a cluster against r²SCAN+rVV10": {"on_each_member's_sign": {"agree": 7, "disagree": 0}, "on_each_pair's_order": {"agree": 19, "disagree": 0, "too_close_to_tell": 2}, "mean_difference": 0.439, "mean_absolute_difference_as_percent_of_the_mean_size": 21.6, "mean_absolute_difference_in_changes_between_members_as_percent_of_their_mean_size": 13.2}}}, {"quantity": "the adsorption energy, in eV", "methods_and_checks": ["Plane-wave PAW DFT on slabs in VASP 6.6.1, with no zero-point terms. A learned potential proposed the structures, r²SCAN+rVV10 converged them, and any other method is a single point on those. Where 17 saddles from the same search were set against experiments, mostly for small molecules on silicon and metals, r²SCAN+rVV10's energy from the gas was off by 0.38 eV on average (70% of their mean size), and too low in 16. Against seven measured activation energies of eliminations from silanes, halodisilanes and germanes in the gas, r²SCAN+rVV10 with zero-point terms was off by 0.18 eV on average (8%), and missed our mark on the changes between like reactions (0.28 eV off, or about 100% of their mean size). On those molecules ωB97M-V (7%) and CCSD(T) (5%) met our marks. The highest step of one atom's removal didn't predict the measured activation energies of eight whole etches of Si and SiO₂, and missed our mark. Three of those, all by halogens or their atoms, had a stage for which no path to a stable product was found, and the other five were off by 0.8 eV on average (about 80%). These checks, and any counts of repeated searches, are from calculations in our DFT code, another code. The quickest 26 of 28 steps that were searched afresh in both codes had the same sort of outcome, though in one a search found only a part of the path. Their r²SCAN+rVV10 barriers and other energies differed by a mean 0.018 eV (under 2%), and by at most 0.05 eV but for two reaction energies (0.13 and 0.28 eV), whose searches probably found different products. The other 2 weren't compared. RPBE has no dispersion term, so can put a state that dispersion binds, as it does a large adsorbed molecule, far too high. The methods' agreement is therefore also counted without it. A value “on a cluster” is a hybrid's on the slab, corrected to the named method on a cluster that is cut from it, and so isn't independent of that hybrid's."], "members": [{"member": "CF₄", "note": "Its own record lists a doubt.", "r²SCAN+rVV10": -0.28, "CCSD(T) on a cluster": -0.18, "HSE06-D3(BJ)": -0.17, "rev-vdW-DF2": -0.2, "RPBE": 0.19, "ωB97M-V on a cluster": -0.18}, {"member": "CHF₃", "note": "Its own record lists a doubt. The bond may stay as a dative one, so this is an addition across it.", "r²SCAN+rVV10": -0.35, "CCSD(T) on a cluster": -0.23, "HSE06-D3(BJ)": -0.22, "rev-vdW-DF2": -0.23, "RPBE": 0.25, "ωB97M-V on a cluster": -0.24}, {"member": "CH₃F", "note": "Its own record lists a doubt. Its path passes a lower adduct in which the bond stays as a dative one (intermediate 2, 0.88 eV below the product in r²SCAN+rVV10), and like steps that are written as additions stop at that adduct.", "r²SCAN+rVV10": -0.41, "CCSD(T) on a cluster": -0.33, "HSE06-D3(BJ)": -0.32, "rev-vdW-DF2": -0.34, "RPBE": 0.08, "ωB97M-V on a cluster": -0.32}, {"member": "COF₂", "note": "Its own record lists a doubt.", "r²SCAN+rVV10": -0.38, "HSE06-D3(BJ)": -0.3, "rev-vdW-DF2": -0.29, "RPBE": 0.15, "ωB97M-V on a cluster": -0.29}, {"member": "FNO", "note": "Its own record lists a doubt.", "r²SCAN+rVV10": -0.39, "CCSD(T) on a cluster": -0.28, "HSE06-D3(BJ)": -0.25, "rev-vdW-DF2": -0.3, "RPBE": 0.08, "ωB97M-V on a cluster": -0.26}, {"member": "HCl", "note": "Its own record lists a doubt. The bond may stay as a dative one, so this is an addition across it.", "r²SCAN+rVV10": -0.27, "CCSD(T) on a cluster": -0.26, "HSE06-D3(BJ)": -0.28, "rev-vdW-DF2": -0.23, "RPBE": 0.07, "ωB97M-V on a cluster": -0.26}, {"member": "HF", "note": "Its own record lists a doubt. The bond may stay as a dative one, so this is an addition across it.", "r²SCAN+rVV10": -0.39, "HSE06-D3(BJ)": -0.31, "rev-vdW-DF2": -0.32, "RPBE": -0.02}, {"member": "H₂O", "note": "Its own record lists a doubt. The bond may stay as a dative one, so this is an addition across it.", "r²SCAN+rVV10": -0.45, "CCSD(T) on a cluster": -0.36, "HSE06-D3(BJ)": -0.39, "rev-vdW-DF2": -0.39, "RPBE": -0.05, "ωB97M-V on a cluster": -0.37}], "agreement": {"margin": 0.03, "all methods but CCSD(T) on a cluster and RPBE and ωB97M-V on a cluster": {"on_each_member's_sign": {"agree": 8, "disagree": 0}, "on_each_pair's_order": {"agree": 14, "disagree": 1, "too_close_to_tell": 13}}, "all methods": {"on_each_member's_sign": {"agree": 1, "disagree": 6, "too_close_to_tell": 1}, "on_each_pair's_order": {"agree": 11, "disagree": 4, "too_close_to_tell": 13}}, "HSE06-D3(BJ) against r²SCAN+rVV10": {"on_each_member's_sign": {"agree": 8, "disagree": 0}, "on_each_pair's_order": {"agree": 15, "disagree": 1, "too_close_to_tell": 12}, "mean_difference": 0.085, "mean_absolute_difference_as_percent_of_the_mean_size": 24.0, "mean_absolute_difference_in_changes_between_members_as_percent_of_their_mean_size": 73.5}, "rev-vdW-DF2 against r²SCAN+rVV10": {"on_each_member's_sign": {"agree": 8, "disagree": 0}, "on_each_pair's_order": {"agree": 18, "disagree": 0, "too_close_to_tell": 10}, "mean_difference": 0.0775, "mean_absolute_difference_as_percent_of_the_mean_size": 21.2, "mean_absolute_difference_in_changes_between_members_as_percent_of_their_mean_size": 38.2}, "RPBE against r²SCAN+rVV10": {"on_each_member's_sign": {"agree": 1, "disagree": 6, "too_close_to_tell": 1}, "on_each_pair's_order": {"agree": 14, "disagree": 3, "too_close_to_tell": 11}, "mean_difference": 0.459, "mean_absolute_difference_as_percent_of_the_mean_size": 125.7, "mean_absolute_difference_in_changes_between_members_as_percent_of_their_mean_size": 141.7}, "ωB97M-V on a cluster against r²SCAN+rVV10": {"on_each_member's_sign": {"agree": 7, "disagree": 0}, "on_each_pair's_order": {"agree": 12, "disagree": 0, "too_close_to_tell": 9}, "mean_difference": 0.0871, "mean_absolute_difference_as_percent_of_the_mean_size": 24.1, "mean_absolute_difference_in_changes_between_members_as_percent_of_their_mean_size": 51.2}, "CCSD(T) on a cluster against r²SCAN+rVV10": {"on_each_member's_sign": {"agree": 6, "disagree": 0}, "on_each_pair's_order": {"agree": 10, "disagree": 0, "too_close_to_tell": 5}, "mean_difference": 0.085, "mean_absolute_difference_as_percent_of_the_mean_size": 23.7, "mean_absolute_difference_in_changes_between_members_as_percent_of_their_mean_size": 48.9}}}, {"quantity": "the reaction energy, in eV", "methods_and_checks": ["Plane-wave PAW DFT on slabs in VASP 6.6.1, with no zero-point terms. A learned potential proposed the structures, r²SCAN+rVV10 converged them, and any other method is a single point on those. Where 17 saddles from the same search were set against experiments, mostly for small molecules on silicon and metals, r²SCAN+rVV10's energy from the gas was off by 0.38 eV on average (70% of their mean size), and too low in 16. Against seven measured activation energies of eliminations from silanes, halodisilanes and germanes in the gas, r²SCAN+rVV10 with zero-point terms was off by 0.18 eV on average (8%), and missed our mark on the changes between like reactions (0.28 eV off, or about 100% of their mean size). On those molecules ωB97M-V (7%) and CCSD(T) (5%) met our marks. The highest step of one atom's removal didn't predict the measured activation energies of eight whole etches of Si and SiO₂, and missed our mark. Three of those, all by halogens or their atoms, had a stage for which no path to a stable product was found, and the other five were off by 0.8 eV on average (about 80%). These checks, and any counts of repeated searches, are from calculations in our DFT code, another code. The quickest 26 of 28 steps that were searched afresh in both codes had the same sort of outcome, though in one a search found only a part of the path. Their r²SCAN+rVV10 barriers and other energies differed by a mean 0.018 eV (under 2%), and by at most 0.05 eV but for two reaction energies (0.13 and 0.28 eV), whose searches probably found different products. The other 2 weren't compared. RPBE has no dispersion term, so can put a state that dispersion binds, as it does a large adsorbed molecule, far too high. The methods' agreement is therefore also counted without it. A value “on a cluster” is a hybrid's on the slab, corrected to the named method on a cluster that is cut from it, and so isn't independent of that hybrid's."], "members": [{"member": "CF₄", "note": "Its own record lists a doubt. It's to the lowest product found. The path's own is +2.65 eV in r²SCAN+rVV10.", "r²SCAN+rVV10": 2.31, "HSE06-D3(BJ)": 2.64, "rev-vdW-DF2": 2.45, "RPBE": 3.73}, {"member": "CHF₃", "note": "Its own record lists a doubt. The bond may stay as a dative one, so this is an addition across it. It's to the lowest product found. The path's own is +2.80 eV in r²SCAN+rVV10.", "r²SCAN+rVV10": 1.68, "HSE06-D3(BJ)": 1.94, "rev-vdW-DF2": 1.79, "RPBE": 2.99}, {"member": "CH₃F", "note": "Its own record lists a doubt. Its path passes a lower adduct in which the bond stays as a dative one (intermediate 2, 0.88 eV below the product in r²SCAN+rVV10), and like steps that are written as additions stop at that adduct.", "r²SCAN+rVV10": 1.95, "CCSD(T) on a cluster": 2.05, "HSE06-D3(BJ)": 2.12, "rev-vdW-DF2": 2.0, "RPBE": 2.95, "ωB97M-V on a cluster": 2.03}, {"member": "COF₂", "note": "Its own record lists a doubt. It's to the lowest product found. The path's own is +1.54 eV in r²SCAN+rVV10.", "r²SCAN+rVV10": 0.61, "HSE06-D3(BJ)": 0.87, "rev-vdW-DF2": 0.79, "RPBE": 1.97}, {"member": "FNO", "note": "Its own record lists a doubt.", "r²SCAN+rVV10": 0.69, "CCSD(T) on a cluster": 0.8, "HSE06-D3(BJ)": 0.76, "rev-vdW-DF2": 0.87, "RPBE": 1.83, "ωB97M-V on a cluster": 0.79}, {"member": "HCl", "note": "Its own record lists a doubt. The bond may stay as a dative one, so this is an addition across it.", "r²SCAN+rVV10": 0.75, "CCSD(T) on a cluster": 0.95, "HSE06-D3(BJ)": 0.8, "rev-vdW-DF2": 0.76, "RPBE": 1.4, "ωB97M-V on a cluster": 0.86}, {"member": "HF", "note": "Its own record lists a doubt. The bond may stay as a dative one, so this is an addition across it.", "r²SCAN+rVV10": 0.14, "CCSD(T) on a cluster": 0.34, "HSE06-D3(BJ)": 0.32, "rev-vdW-DF2": 0.23, "RPBE": 0.77, "ωB97M-V on a cluster": 0.28}, {"member": "H₂O", "note": "Its own record lists a doubt. The bond may stay as a dative one, so this is an addition across it.", "r²SCAN+rVV10": 0.54, "CCSD(T) on a cluster": 0.7, "HSE06-D3(BJ)": 0.68, "rev-vdW-DF2": 0.59, "RPBE": 1.23, "ωB97M-V on a cluster": 0.66}], "agreement": {"margin": 0.03, "all methods but RPBE and CCSD(T) on a cluster and ωB97M-V on a cluster": {"on_each_member's_sign": {"agree": 8, "disagree": 0}, "on_each_pair's_order": {"agree": 25, "disagree": 3}}, "all methods": {"on_each_member's_sign": {"agree": 8, "disagree": 0}, "on_each_pair's_order": {"agree": 24, "disagree": 4}}, "HSE06-D3(BJ) against r²SCAN+rVV10": {"on_each_member's_sign": {"agree": 8, "disagree": 0}, "on_each_pair's_order": {"agree": 26, "disagree": 2}, "mean_difference": 0.183, "mean_absolute_difference_as_percent_of_the_mean_size": 16.8, "mean_absolute_difference_in_changes_between_members_as_percent_of_their_mean_size": 12.9}, "rev-vdW-DF2 against r²SCAN+rVV10": {"on_each_member's_sign": {"agree": 8, "disagree": 0}, "on_each_pair's_order": {"agree": 26, "disagree": 1, "too_close_to_tell": 1}, "mean_difference": 0.101, "mean_absolute_difference_as_percent_of_the_mean_size": 9.3, "mean_absolute_difference_in_changes_between_members_as_percent_of_their_mean_size": 8.3}, "RPBE against r²SCAN+rVV10": {"on_each_member's_sign": {"agree": 8, "disagree": 0}, "on_each_pair's_order": {"agree": 24, "disagree": 4}, "mean_difference": 1.03, "mean_absolute_difference_as_percent_of_the_mean_size": 94.6, "mean_absolute_difference_in_changes_between_members_as_percent_of_their_mean_size": 43.4}, "CCSD(T) on a cluster against r²SCAN+rVV10": {"on_each_member's_sign": {"agree": 5, "disagree": 0}, "on_each_pair's_order": {"agree": 10, "disagree": 0}, "mean_difference": 0.154, "mean_absolute_difference_as_percent_of_the_mean_size": 18.9, "mean_absolute_difference_in_changes_between_members_as_percent_of_their_mean_size": 7.6}, "ωB97M-V on a cluster against r²SCAN+rVV10": {"on_each_member's_sign": {"agree": 5, "disagree": 0}, "on_each_pair's_order": {"agree": 10, "disagree": 0}, "mean_difference": 0.11, "mean_absolute_difference_as_percent_of_the_mean_size": 13.5, "mean_absolute_difference_in_changes_between_members_as_percent_of_their_mean_size": 3.7}}}]}